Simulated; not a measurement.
{"material": "amorphous SiO₂/largely crystalline HfO₂ with an oxide layer of 75% Sn and 25% Sr", "family": "dipole layers between amorphous silica and largely crystalline hafnia", "design": {"dopant": "Sr", "codopant": "Sn", "share": 75}, "added_cations_1e14_per_cm2": {"Sn": 5.44, "Sr": 1.81}, "method": "Learned potentials made this structure. NEP89 quenched the two films, and PET-MAD relaxed them, and then, with every mass set to 25 u, melted the middle of the stack at 5000 K, held it at 3200 K for 4.5 ps, cooled it to 1400 K in 9 ps and then to 100 K, and relaxed it. r²SCAN at 500 eV (PAW, Γ point, dipole correction) then relaxed it for up to 12 steps, towards 0.12 eV/Å. Atoms tagged 0 stayed where the potentials put them, and those tagged 2 moved as one body. The undoped stacks' and crystalline oxides' values were calculated beforehand in the DFT code, with the same PAW files. A threshold shift is the vacuum step of a blank, which is the same stack with a layer of HfO₂, less this stack's.", "check_against_measurements": "This method missed its check: for six elements, differences between mean shifts were 0.32 V off, where 0.25 was allowed and predicting no change gives 0.44. That supports a large change's direction, and not its size. The other quantities are unchecked. No measured shift was compared for Sn. Measured with Sr alone, in other stacks: the most negative of five caps of unknown dose (Kirsch et al., Applied Physics Letters, 2008), whose shifts were 0.25 to 0.6 V in size (Sivasubramani et al., VLSI Symposium 2007).", "limits": "There is no silicon channel, gate metal or fixed charge, and the layer was put at the interface by hand. The potentials have no explicit long-range electrostatics. PET-MAD's energies favour large dipoles more than r²SCAN's do, so it probably exaggerates differences between layers. The slab's free faces can set its gap. The melt's height is fixed by an assumed volume for each oxide, which the added thickness mostly repeats.", "note": "This is one small glass. Its step scatters from glass to glass by 0.6 to 1.2 V, depending on the layer, so only the mean of many is a prediction. A state's shares are as the DFT code divides it among the atoms, and another division would give other shares.", "zero_of_the_shifts": "The blank only adds HfO₂ to HfO₂, which should shift nothing, yet its vacuum step lies 0.26 ± 0.05 V from that of the stack with no layer, for an unknown cause. So the zero of these shifts is unsure by about that much, and those from the blank were mostly more negative than the measured ones.", "threshold_shift_of_all_cells_V": {"mean": -0.288, "standard_error": 0.073, "cells": 123, "mean_from_the_stack_with_no_layer": -0.022}, "r2SCAN": {"vacuum_step_hafnia_less_silica_eV": -0.232, "slab_gap_eV": 2.574, "highest_filled_state_shares": {"Si": 0.0, "O": 0.95, "Hf": 0.05, "Sn": 0.0, "Sr": 0.0}, "lowest_empty_state_shares": {"Si": 0.02, "O": 0.6, "Hf": 0.05, "Sn": 0.32, "Sr": 0.01}, "threshold_shift_V": -1.173, "largest_force_left_eV_per_angstrom": 0.095, "dopants": {"Sn": {"effective_coordination_number": 4.77, "oxygen_bond_angstrom": 2.018, "share_of_its_oxygens_on_Si": 0.26, "share_of_its_oxygens_on_Hf": 0.57}, "Sr": {"effective_coordination_number": 5.47, "oxygen_bond_angstrom": 2.509, "share_of_its_oxygens_on_Si": 0.17, "share_of_its_oxygens_on_Hf": 0.75}}, "Si_O_Si_bridges": 45, "oxygens_on_one_Si": 6, "O_O_bonds": 0}, "structure_from_the_learned_potentials": {"cell_angstrom": [10.5, 10.5, 29.0], "elements": "Si O Si O O Si Si O Si O O O O Si O Si O O O O Si O Si O O Si Si Si O O O O Si O O Si O O O Si O O O Si O Si O O O O O O O Si Si O O O O O O O Si Si Si O Si O O Si O O O Hf O O O Hf Hf O Hf O O O O O O O O O O Hf O O O Hf O O O Hf O O O O O Hf O O O Hf O Hf O Hf Hf O Hf O O O O O Hf Hf O Hf Hf O O O Hf O Hf Hf O O Hf O O O Hf O Hf Hf Sn Sr O O O O Sn O O Sn O O O Sn Sn O Sr O O O O Sn", "tags": "0000110001101111111110100001111010101101010011010100110011100000000011001221112122121221222111111121221122212212212212111222111122122112212221111111111111111111111111", "positions_angstrom": [[4.75, 7.036, 8.546], [2.42, 5.132, 5.8], [0.911, 1.338, 6.065], [9.968, 1.146, 5.296], [8.293, 0.821, 11.928], [7.341, 5.667, 9.177], [4.015, 5.354, 6.178], [6.361, 6.863, 8.756], [9.177, 10.267, 5.729], [10.198, 8.124, 9.678], [5.656, 0.597, 11.742], [8.077, 5.046, 7.899], [2.114, 4.047, 12.473], [4.257, 0.791, 10.909], [6.483, 4.585, 10.018], [9.27, 10.322, 11.114], [3.1, 4.537, 10.104], [8.321, 8.953, 11.005], [4.522, 0.814, 9.307], [2.123, 8.621, 9.511], [1.666, 4.62, 9.347], [4.184, 5.686, 7.787], [3.125, 8.411, 10.772], [8.884, 2.545, 8.011], [4.571, 6.675, 5.39], [6.017, 2.934, 6.153], [1.333, 4.062, 6.394], [6.966, 1.47, 11.32], [2.757, 7.734, 12.212], [7.175, 5.532, 12.406], [2.052, 10.394, 13.741], [9.097, 10.41, 7.369], [0.657, 3.446, 11.986], [2.568, 8.235, 5.409], [3.585, 2.189, 11.342], [8.727, 3.839, 7.038], [0.01, 9.963, 12.085], [7.01, 1.347, 9.687], [7.56, 3.459, 5.948], [9.197, 7.551, 10.8], [10.188, 4.301, 6.4], [6.861, 2.926, 11.96], [1.618, 2.688, 5.559], [0.97, 7.788, 8.762], [1.253, 6.173, 9.008], [0.618, 0.468, 13.241], [4.386, 8.223, 7.486], [0.72, 1.882, 12.44], [6.209, 0.022, 7.405], [9.743, 0.589, 9.766], [0.701, 8.116, 7.227], [10.209, 9.089, 5.209], [0.65, 3.785, 10.346], [3.411, 3.814, 11.526], [6.171, 10.5, 5.775], [0.667, 1.459, 7.665], [8.456, 6.315, 10.12], [4.77, 4.477, 12.08], [4.288, 7.486, 10.061], [5.818, 1.536, 5.314], [7.659, 10.104, 5.199], [1.819, 3.884, 7.915], [4.148, 8.184, 5.863], [5.887, 1.155, 8.514], [1.2, 8.951, 5.923], [4.926, 4.071, 5.76], [9.696, 1.158, 8.255], [5.078, 9.391, 5.274], [9.799, 4.042, 12.566], [6.338, 4.418, 11.636], [1.77, 10.483, 5.935], [5.759, 2.565, 7.724], [10.433, 5.55, 14.854], [4.378, 2.574, 23.377], [0.378, 9.578, 21.788], [6.776, 4.326, 20.156], [4.668, 8.82, 14.571], [5.408, 9.6, 19.623], [7.044, 7.824, 22.274], [1.49, 0.869, 20.084], [4.381, 6.073, 23.376], [3.235, 0.825, 23.798], [9.235, 2.611, 18.231], [5.677, 7.822, 23.746], [4.225, 3.002, 17.875], [0.38, 6.076, 21.788], [5.629, 9.577, 21.79], [1.495, 2.9, 18.092], [0.426, 4.324, 23.743], [8.154, 2.574, 21.985], [8.157, 6.074, 21.983], [0.235, 2.569, 19.65], [4.248, 7.893, 19.954], [6.795, 7.714, 20.014], [7.492, 0.901, 16.464], [2.82, 4.371, 18.502], [9.243, 5.972, 17.898], [6.708, 5.854, 18.173], [8.485, 4.324, 23.796], [0.104, 6.172, 19.662], [5.626, 2.575, 21.79], [3.237, 7.825, 23.798], [7.366, 9.504, 14.775], [1.562, 7.741, 20.116], [0.375, 2.573, 21.786], [9.63, 2.573, 23.373], [3.234, 4.325, 23.801], [4.902, 1.034, 16.007], [5.676, 4.323, 23.746], [9.633, 9.573, 23.376], [6.754, 0.791, 20.173], [9.63, 6.073, 23.373], [0.428, 0.825, 23.745], [8.1, 4.251, 18.527], [1.793, 4.324, 22.272], [2.907, 9.575, 21.986], [5.836, 9.69, 16.138], [5.629, 6.074, 21.789], [3.937, 6.083, 18.151], [7.508, 4.044, 16.422], [1.559, 4.486, 20.115], [8.487, 0.826, 23.801], [4.38, 9.574, 23.375], [7.043, 0.824, 22.275], [5.052, 4.43, 15.568], [0.26, 9.724, 19.565], [5.336, 6.052, 19.719], [6.4, 7.674, 16.612], [2.904, 2.575, 21.988], [2.908, 6.073, 21.986], [5.246, 2.522, 19.746], [5.677, 0.826, 23.748], [1.793, 0.824, 22.271], [2.884, 7.878, 18.435], [9.274, 8.171, 16.48], [8.155, 9.575, 21.992], [1.795, 7.824, 22.272], [4.292, 0.775, 19.591], [8.486, 7.822, 23.8], [0.428, 7.826, 23.744], [7.043, 4.324, 22.272], [1.366, 6.22, 17.919], [7.88, 7.652, 18.206], [8.085, 0.939, 18.555], [8.978, 10.126, 15.813], [6.636, 8.159, 13.02], [4.191, 4.306, 20.035], [10.173, 0.522, 14.554], [9.627, 7.12, 12.283], [1.895, 7.772, 15.602], [6.466, 5.759, 15.982], [1.578, 9.35, 18.09], [9.56, 4.427, 19.946], [9.019, 5.598, 13.445], [7.711, 6.513, 14.638], [9.52, 7.976, 19.49], [9.493, 0.816, 20.018], [2.78, 8.593, 14.04], [0.209, 6.796, 16.297], [6.946, 9.59, 18.166], [2.82, 0.888, 17.573], [9.648, 10.373, 17.733], [6.678, 2.541, 18.315], [4.34, 9.238, 17.735], [3.485, 9.928, 11.223], [5.838, 2.737, 16.416]]}, "structure_after_r2SCAN": {"cell_angstrom": [10.5, 10.5, 29.0], "elements": "Si O Si O O Si Si O Si O O O O Si O Si O O O O Si O Si O O Si Si Si O O O O Si O O Si O O O Si O O O Si O Si O O O O O O O Si Si O O O O O O O Si Si Si O Si O O Si O O O Hf O O O Hf Hf O Hf O O O O O O O O O O Hf O O O Hf O O O Hf O O O O O Hf O O O Hf O Hf O Hf Hf O Hf O O O O O Hf Hf O Hf Hf O O O Hf O Hf Hf O O Hf O O O Hf O Hf Hf Sn Sr O O O O Sn O O Sn O O O Sn Sn O Sr O O O O Sn", "tags": "0000110001101111111110100001111010101101010011010100110011100000000011001221112122121221222111111121221122212212212212111222111122122112212221111111111111111111111111", "positions_angstrom": [[4.75, 7.036, 8.546], [2.42, 5.132, 5.8], [0.911, 1.338, 6.065], [9.968, 1.146, 5.296], [8.272, 0.804, 11.904], [7.33, 5.655, 9.182], [4.015, 5.354, 6.178], [6.361, 6.863, 8.756], [9.177, 10.267, 5.729], [10.152, 8.101, 9.586], [5.654, 0.586, 11.701], [8.077, 5.046, 7.899], [2.076, 4.099, 12.439], [4.238, 0.808, 10.895], [6.461, 4.591, 10.028], [9.275, 10.337, 11.088], [3.102, 4.484, 10.079], [8.341, 8.972, 10.945], [4.515, 0.838, 9.297], [2.079, 8.701, 9.486], [1.689, 4.67, 9.32], [4.184, 5.686, 7.787], [3.08, 8.428, 10.724], [8.884, 2.545, 8.011], [4.571, 6.675, 5.39], [6.017, 2.934, 6.153], [1.333, 4.062, 6.394], [6.962, 1.472, 11.294], [2.642, 7.816, 12.162], [7.154, 5.469, 12.463], [2.089, 10.772, 13.5], [9.097, 10.41, 7.369], [0.578, 3.64, 11.917], [2.568, 8.235, 5.409], [3.559, 2.179, 11.358], [8.727, 3.839, 7.038], [0.01, 10.04, 12.078], [7.022, 1.336, 9.667], [7.56, 3.459, 5.948], [9.199, 7.555, 10.75], [10.188, 4.301, 6.4], [6.834, 2.91, 11.935], [1.618, 2.688, 5.559], [0.97, 7.788, 8.762], [1.372, 6.225, 8.961], [0.62, 0.744, 13.035], [4.386, 8.223, 7.486], [0.621, 2.024, 12.056], [6.209, 0.022, 7.405], [9.754, 0.599, 9.755], [0.701, 8.116, 7.227], [10.209, 9.089, 5.209], [0.551, 4.045, 10.306], [3.381, 3.804, 11.526], [6.171, 10.5, 5.775], [0.667, 1.459, 7.665], [8.416, 6.313, 10.143], [4.746, 4.449, 12.072], [4.228, 7.472, 10.036], [5.818, 1.536, 5.314], [7.659, 10.104, 5.199], [1.819, 3.884, 7.915], [4.148, 8.184, 5.863], [5.887, 1.155, 8.514], [1.2, 8.951, 5.923], [4.926, 4.071, 5.76], [9.696, 1.158, 8.255], [5.078, 9.391, 5.274], [9.791, 4.189, 12.659], [6.313, 4.409, 11.648], [1.77, 10.483, 5.935], [5.759, 2.565, 7.724], [10.346, 5.943, 14.794], [4.256, 3.357, 22.948], [0.256, 10.361, 21.36], [6.646, 5.08, 19.728], [4.588, 9.32, 14.279], [5.257, 10.377, 19.206], [6.922, 8.607, 21.845], [1.371, 1.639, 19.645], [4.259, 6.856, 22.947], [3.113, 1.608, 23.37], [9.128, 3.369, 17.815], [5.555, 8.605, 23.317], [4.122, 3.777, 17.428], [0.258, 6.859, 21.359], [5.506, 10.36, 21.361], [1.381, 3.662, 17.67], [0.303, 5.107, 23.314], [8.032, 3.357, 21.556], [8.034, 6.857, 21.554], [0.129, 3.334, 19.232], [4.113, 8.665, 19.499], [6.662, 8.498, 19.587], [7.428, 1.703, 16.046], [2.69, 5.138, 18.069], [9.111, 6.733, 17.512], [6.594, 6.604, 17.772], [8.362, 5.107, 23.367], [-0.022, 6.928, 19.294], [5.504, 3.358, 21.361], [3.114, 8.608, 23.369], [7.228, 10.223, 14.426], [1.437, 8.522, 19.689], [0.253, 3.356, 21.357], [9.508, 3.356, 22.944], [3.112, 5.108, 23.372], [4.799, 1.774, 15.573], [5.554, 5.106, 23.317], [9.51, 10.356, 22.948], [6.618, 1.566, 19.74], [9.507, 6.856, 22.945], [0.306, 1.608, 23.316], [7.99, 5.001, 18.125], [1.671, 5.107, 21.844], [2.784, 10.358, 21.557], [5.674, 10.412, 15.769], [5.506, 6.857, 21.36], [3.825, 6.846, 17.699], [7.419, 4.785, 15.979], [1.439, 5.238, 19.699], [8.364, 1.609, 23.372], [4.258, 10.357, 22.946], [6.921, 1.607, 21.846], [4.956, 5.178, 15.139], [0.137, 10.484, 19.152], [5.192, 6.826, 19.296], [6.312, 8.411, 16.219], [2.781, 3.358, 21.559], [2.785, 6.856, 21.557], [5.124, 3.306, 19.32], [5.554, 1.609, 23.319], [1.671, 1.606, 21.842], [2.728, 8.627, 17.987], [9.176, 8.866, 16.058], [8.033, 10.358, 21.564], [1.673, 8.607, 21.843], [4.168, 1.556, 19.129], [8.364, 8.604, 23.371], [0.305, 8.608, 23.316], [6.92, 5.107, 21.843], [1.236, 6.918, 17.59], [7.757, 8.433, 17.826], [7.966, 1.718, 18.153], [8.826, 10.816, 15.469], [6.542, 8.713, 12.823], [4.058, 5.081, 19.6], [10.24, 1.013, 14.345], [9.767, 7.145, 12.17], [1.811, 8.278, 15.408], [6.345, 6.495, 15.632], [1.442, 10.119, 17.659], [9.425, 5.188, 19.542], [8.936, 5.806, 13.416], [7.684, 7.124, 14.293], [9.393, 8.728, 19.099], [9.371, 1.592, 19.61], [2.728, 8.949, 13.825], [0.03, 7.418, 16.0], [6.78, 10.367, 17.723], [2.684, 1.657, 17.12], [9.463, 11.039, 17.378], [6.559, 3.316, 17.883], [4.186, 9.995, 17.28], [3.52, 9.915, 11.195], [5.731, 3.479, 15.996]]}, "run_times": ["melt and quench of 2 cells with the learned potential PET-MAD, 64 runs (166 atoms): 2,169 to 5,450 s each on 4 vCPUs (AMD EPYC, Intel Xeon).", "r²SCAN relaxation, 127 runs (166 atoms): 110 to 1,096 s each on 16 vCPUs (AMD EPYC, Intel Xeon).", "HSE06 single point, 4 runs (166 atoms): 696 to 1,161 s each on 16 vCPUs (Intel Xeon)."]}